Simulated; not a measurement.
{"formula": "LiAgGaF5", "space_group": "C2/c", "property": "band gap", "method": {"name": "HSE06, without phonons or spin–orbit coupling, but for the values that name the coupling", "program": "dft"}, "notes": ["The change that spin–orbit coupling makes to the gap is from HSE06 made self-consistent with it."], "values": {"band_gap_eV": 4.64, "gap_type": "direct", "valence_top_at": "Γ", "conduction_bottom_at": "Γ", "least_direct_gap_eV": 4.64, "band_gap_with_spin_orbit_eV": 4.54, "least_direct_gap_with_spin_orbit_eV": 4.54}, "structure": {"cell": {"a": 6.574, "b": 9.115, "c": 7.3, "beta": 112.83}, "sites": [["Li", "4e", 0, 0.3121, 0.25], ["Ag", "4e", 0, 0.6597, 0.25], ["Ga", "4a", 0, 0, 0], ["F", "4e", 0, 0.9337, 0.25], ["F", "8f", 0.1, 0.1886, 0.1013], ["F", "8f", 0.207, 0.4386, 0.4228]], "relaxed_in": "r²SCAN", "starting_structure": "a calculated one from the Alexandria database"}, "ground_state": {"method": "r²SCAN", "program": "dft", "energy_above_hull_meV_per_atom": 7, "band_gap_eV": 3.07, "magnetic_order": "none"}, "notes_on_the_results": {"on_the_method": {"known_error": "In our tests on ten ionic halides to which it gave 4 to 6 eV, HSE06 was 1.1 to 2.6 eV narrower than the measured band gap."}}, "run_times": {"this_property": ["HSE06 single point with band energies (16 atoms, 30 k-points, bands at 4 k-points): 25 s on 16 vCPUs (Intel Xeon).", "r²SCAN+SOC single point with band energies (16 atoms, 30 k-points, with a search for the band edges over many further k-points): 18 s on 16 vCPUs (Intel Xeon).", "HSE06+SOC single point (16 atoms, 30 k-points): 97 s on 16 vCPUs (Intel Xeon).", "Together these used 37 vCPU-minutes."]}}